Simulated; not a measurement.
{"formula": "CeNiGa6", "space_group": "P4/mmm", "property": "magnetic ordering temperature, exchange couplings and magnons", "method": {"name": "r²SCAN linear response, with a classical Monte Carlo", "program": "The DFT code and UppASD 6.0.2"}, "notes": ["The spins are turned slightly, with all the electrons free to relax, and the energy is mapped on E = −Σ J e·e over pairs of unit vectors, so a positive J favours parallel spins.", "The response is on a k-mesh of 384 points, with 172 empty bands and a smearing of 0.1 eV.", "The Curie–Weiss temperature is much rougher than an ordering temperature, and can have the wrong sign where couplings compete.", "The remaining notes are on the crystal's structure and ground state.", "r²SCAN leaves the 4f electron of trivalent Ce at the Fermi level, which can make an insulator a metal. A partly filled 4f shell has several states in r²SCAN, and a calculation can end in one that is up to 0.1 eV per atom above the lowest.", "r²SCAN can give a metal moments that are too large, or that the real one lacks, and can choose the wrong order."], "caution": "Some of these results are doubtful; see the notes after them.", "structure": {"cell": {"a": 4.253, "c": 7.821}, "sites": [["Ce", "1a", 0, 0, 0], ["Ni", "1b", 0, 0, 0.5], ["Ga", "2h", 0.5, 0.5, 0.1527], ["Ga", "4i", 0, 0.5, 0.3362]], "relaxed_in": "r²SCAN", "starting_structure": "a calculated one from the Materials Project"}, "values": {"neel_temperature_K": null}, "ground_state": {"method": "r²SCAN", "program": "dft", "energy_above_hull_meV_per_atom": 0, "magnetic_order": "antiferromagnetic", "kind_of_order_is_decided_in_this_method": false}, "notes_on_the_results": {"notes": ["Because of the f moments of Ce, none of the figures below is given as a value.", "In this calculation it is a metal. Its spins are Ce 0.93 μB, with what they induce around them. Spin–orbit coupling is left out, and the functional describes the f moments of Ce badly, so what follows may be far from the truth.", "The chief couplings in meV, each with the first atom's number of such neighbours and how their spins lie: Ce–Ce −1.18 (4 at 4.25 Å, opposed), −0.17 (4 at 6.01 Å, parallel), +0.23 (4 at 8.51 Å, parallel), −0.08 (8 at 8.90 Å, opposed), −0.26 (8 at 9.87 Å, parallel). They are chosen by strength, number and nearness, and the strongest left out is Ce–Ce −0.11 (8 at 11.56 Å, parallel).", "All of one atom's couplings add up to: Ce +3.69 meV. In such a sum each counts as positive where it favours this order. The model fades them out between 7 and 14 Å, and each sum is of the faded ones, though the chief couplings are given whole. In the model, parallel spins lie 5.2 meV per spin above this order, with the structure held.", "Cooled in UppASD, the model ends in another collinear order, 1.1 meV per spin below this order. That gain is 37.8% of the cooled state's energy. In that state the Ce–Ce pairs at 8.90 Å that are opposed in this order have a mean cosine of +1.00, and the Ce–Ce pairs at 9.87 Å that are parallel in this order have a mean cosine of −1.00.", "In a classical Monte Carlo (UppASD) the cooled state orders at 17 K, against 23 K in mean field. That state isn't the collinear order that was calculated. Couplings from small turns may not hold so far from the calculated order, so they suggest only that turning some spins would lower it. Moments this small change their size as they turn, which the model leaves out, so the temperatures may be wrong by a factor of two or more. The Curie–Weiss temperature is −26 K.", "The remaining notes are on the crystal's structure and ground state.", "The magnetic order is undecided, since the states that were compared may fill their orbitals differently."]}, "run_times": {"this_property": ["r²SCAN single point (16 atoms, 64 k-points, spin-polarised, light settings): 85 s on 4 vCPUs (AMD EPYC).", "r²SCAN single point with exchange couplings (16 atoms, 384 k-points, spin-polarised): 15 min on 32 vCPUs (AMD EPYC).", "UppASD, classical Heisenberg Monte Carlo temperature scan with the model's ground state (2 spins and 78 couplings per cell, supercells of some thousands of spins): 26 s on 16 vCPUs (Intel Xeon).", "Together these used 8.2 vCPU-hours."]}}